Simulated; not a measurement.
{"film": "amorphous InGaZnO₄ (cooled at 270 K/ps)", "defect": "an oxygen vacancy", "method": "Plane-wave PAW DFT in VASP 6.6.1, with the potentials In_d, Ga_d_GW, Zn, O and H, at 450 eV, in a periodic amorphous cell of about 72 metal atoms, made self-consistent at the one k-point (¼, ¼, ¼). Each run begins with a rough one in PBEsol, which in a charged cell gives a BRMIX warning, as it starts from neutral atoms. Every run is a single point at a structure that r²SCAN relaxed in our DFT code, in a cell that a learned potential had quenched. A defect's structure is a minimum from a search about one site. It needn't be the lowest there, nor its charge the stable one. The cell has one defect for about 100 O, and a uniform background cancels any charge. Its O are matched to the perfect film's by the least movement, which also names any vacant site, and a distance from the defect is from the nearest of that site and its H. r²SCAN and LAK are meta-GGAs, and HSE06 is a screened hybrid. A hyperfine coupling, as ESR or ENDOR sees it, is between the cell's one unpaired electron and a nucleus, with the atoms at rest, scalar relativity and no spin–orbit coupling. It has an isotropic (Fermi contact) part and a dipolar one, and its principal values include both. The core's polarisation is included for O, and left out for the metals. The nuclear g-factors are 5.586 for ¹H, −0.758 for ¹⁷O, 1.231 for ¹¹⁵In, 1.344 for ⁶⁹Ga and 0.350 for ⁶⁷Zn, from PySCF's table. An atom's spin is that within its own sphere, so the atoms' spins add up to less than one, and H's small sphere holds only about 37% of a neutral H atom's. The spread is the share of the atoms over which the spin lies, by the participation ratio of their spins' sizes. The pattern's standard deviation is that in field of all the ESR lines together, resolved splittings included, from the couplings of all the cell's In, Ga and H, taken as those isotopes, over all directions, at a g of 2 and in a much greater field. It isn't one line's width, and where one nucleus gives most of it, ESR may see separate lines. In, Ga and Zn count as bonded to O within 2.65, 2.35 and 2.5 Å, and to H within 2.45, 2.2 and 2.25, and H to O within 1.3.", "film's_making": "The film is modelled by 8 cubic, periodic and stoichiometric cells of 168 atoms, with no surface and no hydrogen of their own. A learned potential cooled each from a melt, at 270 K/ps from 1,900 to 700 K, at no pressure. r²SCAN relaxed the cells to zero pressure, though a cube keeps a shear stress of about 1 GPa, and aged them: it put a vacancy (neutral, and +2) or a proton at each O, or a hydride beside each metal atom, relaxed, undid that and relaxed again, and kept any form that was over 0.04 eV lower with no O–O or metal–metal bond. A wider search can still find lower ones. A sputtered or ALD film isn't made so, and its structure may differ.", "known_errors": "Such a form is almost never the stable one, and many sites have none. Of about 2,100, 99% lay over the mean of the two neighbouring charges in HSE06, and a neutral H atom by 1.7 to 3.2 eV. In eight small radicals in r²SCAN, each element's largest principal values were on average within 3% of those of PySCF with all electrons. In another, whose spin lies in a p orbital of O, r²SCAN's isotropic part there was 50% too large, and HSE06's 4%. At a Zn with spin in its d shell, the core's term that is left out can exceed the isotropic coupling. In six defects' cells in r²SCAN, four k-points moved the largest isotropic coupling by at most 3%, though in three the gap closed, so a larger cell, which wasn't tried, might not hold the electron so. LAK's and HSE06's values are at r²SCAN's structure, and would differ at their own. No second code has repeated a film.", "lab_check": "Against the largest principal values at ten nuclei, of interstitial Zn in ZnSe, H in CaF₂, muonium in MgO and the radicals ZnH, GaO and InO, HSE06's median miss was 5%, with eight within 30%, which passes our bars of 15% and three quarters. r²SCAN's was 5%, and LAK's 6%. But the only Ga and In among them, in GaO and InO, were 46 and 68% too small in HSE06, 30 and 44% in r²SCAN, and 10 and 12% in LAK. We found no measured coupling of a vacancy, or in a film.", "series": "Hyperfine couplings: oxygen vacancies in amorphous InGaZnO₄ (cooled at 270 K/ps)", "cell": {"name": "cell 5, site 114", "atoms_with_no_defect": "In24 Ga24 Zn24 O96", "side_Å": 12.91, "film's_density_g/cm³": 5.75}, "charge": "+1", "metals_about_the_vacant_site_in_the_perfect_film": "GaZn2", "atoms_within_4_Å_of_the_defect_or_described_below,_by_their_numbers_in_this_cell,_xyz_in_Å": "the vacant site: 0.00 0.00 0.00; Ga 47: -0.68 -0.34 -1.40; Zn 63: 1.99 -0.04 0.36; Zn 57: -0.86 2.25 0.11; O 85: -1.32 1.42 -1.57; O 109: -0.28 -0.73 2.48; Ga 41: 0.00 -2.38 1.18; Ga 28: -2.02 -0.29 1.82; O 77: 1.79 -1.91 0.85; O 164: -1.29 1.58 1.87; O 102: 0.63 -0.61 -2.65; O 79: 1.95 0.97 1.95; O 107: -1.95 -1.65 -1.60; O 86: -1.87 -2.13 1.19; O 157: 2.93 0.73 -1.09; O 150: -3.20 -0.13 0.35; Ga 39: 0.42 1.28 2.94; Zn 59: 1.88 0.96 -2.87; O 91: -0.41 -3.59 -0.46; O 113: 0.39 3.65 -0.02; Ga 31: -3.21 -2.01 -0.17; Zn 51: -3.14 1.63 -1.87; Ga 45: 0.52 -1.78 -4.07; In 4: -0.90 -1.11 4.48", "about_this_form": ["The perfect film here is a lower form of the cell, to which the search for this defect led."], "electrons": "one more than O²⁻, OH⁻, H⁻ and H₂ need", "spin's_spread": {"r²SCAN": 0.039, "LAK": 0.038, "HSE06": 0.033}, "atom_with_the_most_spin_in_its_sphere": {"r²SCAN": "Ga 47", "LAK": "Ga 47", "HSE06": "Ga 47"}, "nuclei,_which_are_any_H_and_the_atoms_with_the_most_spin_or_contact_density": [{"nucleus": "⁶⁹Ga of atom 47", "neighbours": "O at 1.82, 1.84 and 1.88 Å; nearest metal Zn at 3.00 Å", "from_the_defect_Å": 1.6, "in_the_perfect_film": "O at 1.81, 1.82, 1.84 and 1.90 Å; nearest metal Zn at 2.82 Å", "moved_from_there_Å": 0.24, "spin_in_s,_p_and_d": {"r²SCAN": "0.101 0.102 0.009", "LAK": "0.104 0.102 0.008", "HSE06": "0.104 0.106 0.011"}, "isotropic_coupling_MHz": {"r²SCAN": 1960, "LAK": 2034, "HSE06": 1991}, "principal_values_MHz": {"r²SCAN": [1893, 1894, 2094], "LAK": [1961, 1963, 2179], "HSE06": [1920, 1922, 2131]}}, {"nucleus": "¹⁷O of atom 85", "neighbours_(and_how_many_O_each_metal_has)": "Zn at 1.86 Å (3 O), Ga at 1.88 Å (3 O), Zn at 1.93 Å (4 O)", "from_the_defect_Å": 2.49, "in_the_perfect_film": "Zn at 1.83 Å (3 O), Ga at 1.90 Å (4 O), Zn at 2.15 Å (4 O), In at 2.29 Å (5 O)", "moved_from_there_Å": 0.25, "spin_in_s,_p_and_d": {"r²SCAN": "0.009 0.061 0.000", "LAK": "0.009 0.065 0.000", "HSE06": "0.009 0.061 0.000"}, "isotropic_coupling_MHz": {"r²SCAN": -78, "LAK": -80, "HSE06": -79}, "principal_values_MHz": {"r²SCAN": [-66, -66, -103], "LAK": [-68, -68, -104], "HSE06": [-66, -67, -104]}}, {"nucleus": "¹⁷O of atom 102", "neighbours_(and_how_many_O_each_metal_has)": "Ga at 1.82 Å (3 O), Ga at 1.83 Å (4 O), Zn at 2.02 Å (5 O)", "from_the_defect_Å": 2.79, "in_the_perfect_film": "Ga at 1.81 Å (4 O), Ga at 1.87 Å (5 O), Zn at 2.02 Å (5 O)", "moved_from_there_Å": 0.12, "spin_in_s,_p_and_d": {"r²SCAN": "0.007 0.040 0.000", "LAK": "0.007 0.044 0.000", "HSE06": "0.008 0.039 0.000"}, "isotropic_coupling_MHz": {"r²SCAN": -65.2, "LAK": -66.0, "HSE06": -65.9}, "principal_values_MHz": {"r²SCAN": [-56.6, -57.1, -81.8], "LAK": [-57.3, -57.8, -82.9], "HSE06": [-57.2, -57.8, -82.6]}}, {"nucleus": "⁶⁷Zn of atom 63", "neighbours": "O at 1.88, 1.90 and 1.95 Å; nearest metal Zn at 3.07 Å", "from_the_defect_Å": 2.02, "in_the_perfect_film": "O at 1.92, 1.95, 1.97 and 2.02 Å; nearest metal Zn at 3.10 Å", "moved_from_there_Å": 0.06, "spin_in_s,_p_and_d": {"r²SCAN": "0.002 0.011 0.013", "LAK": "0.000 0.011 0.014", "HSE06": "0.003 0.012 0.011"}, "isotropic_coupling_MHz": {"r²SCAN": 8.0, "LAK": 0.2, "HSE06": 12.2}, "principal_values_MHz": {"r²SCAN": [3.3, 5.1, 15.5], "LAK": [-3.0, -4.9, 8.5], "HSE06": [7.7, 9.2, 19.7]}}, {"nucleus": "⁶⁹Ga of atom 45", "neighbours": "O at 1.84, 1.86, 1.87 and 1.88 Å; nearest metal Zn at 2.97 Å", "from_the_defect_Å": 4.47, "in_the_perfect_film": "O at 1.84, 1.87, 1.88, 1.90 and 2.25 Å; nearest metal Zn at 2.88 Å", "moved_from_there_Å": 0.18, "spin_in_s,_p_and_d": {"r²SCAN": "0.004 0.004 0.001", "LAK": "0.004 0.004 0.001", "HSE06": "0.004 0.004 0.001"}, "isotropic_coupling_MHz": {"r²SCAN": 86.1, "LAK": 78.4, "HSE06": 75.8}, "principal_values_MHz": {"r²SCAN": [82.8, 83.4, 92.1], "LAK": [74.9, 75.6, 84.8], "HSE06": [72.5, 73.1, 81.9]}}, {"nucleus": "⁶⁷Zn of atom 51", "neighbours": "O at 1.83, 1.86 and 2.00 Å; nearest metal Ga at 3.02 Å", "from_the_defect_Å": 4.0, "in_the_perfect_film": "O at 1.80, 1.83 and 2.10 Å; nearest metal Ga at 3.01 Å", "moved_from_there_Å": 0.16, "spin_in_s,_p_and_d": {"r²SCAN": "0.005 0.002 0.000", "LAK": "0.005 0.002 0.000", "HSE06": "0.005 0.002 0.000"}, "isotropic_coupling_MHz": {"r²SCAN": 23.6, "LAK": 21.1, "HSE06": 20.4}, "principal_values_MHz": {"r²SCAN": [23.1, 23.4, 24.2], "LAK": [20.6, 20.9, 21.8], "HSE06": [19.9, 20.2, 21.1]}}, {"nucleus": "¹¹⁵In of atom 4", "neighbours": "O at 2.13, 2.14, 2.14, 2.15, 2.39 and 2.57 Å; nearest metal Ga at 3.00 Å", "from_the_defect_Å": 4.71, "in_the_perfect_film": "O at 2.06, 2.08, 2.10, 2.25 and 2.31 Å; nearest metal Ga at 3.03 Å", "moved_from_there_Å": 0.24, "spin_in_s,_p_and_d": {"r²SCAN": "0.002 0.001 0.000", "LAK": "0.002 0.001 0.000", "HSE06": "0.002 0.001 0.000"}, "isotropic_coupling_MHz": {"r²SCAN": 54.2, "LAK": 44.5, "HSE06": 47.6}, "principal_values_MHz": {"r²SCAN": [53.1, 53.2, 56.3], "LAK": [43.4, 43.5, 46.8], "HSE06": [46.5, 46.5, 49.7]}}], "ESR_pattern's_standard_deviation_mT": {"whole": {"r²SCAN": 79.3, "LAK": 81.9, "HSE06": 80.2}, "without_the_nucleus_that_adds_most": {"r²SCAN": 12.0, "LAK": 9.3, "HSE06": 9.6}}, "run_times": ["r²SCAN single point with spin, and hyperfine couplings, in VASP (167 atoms): 2,962 s on 16 vCPUs (AMD EPYC).", "LAK single point with spin, and hyperfine couplings, in VASP (167 atoms): 2,499 s on 16 vCPUs (Intel Xeon).", "HSE06 single point with spin, and hyperfine couplings, in VASP (167 atoms): 3,920 s on 32 vCPUs (AMD EPYC)."]}